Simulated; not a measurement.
{"formula": "CeVSbO6", "space_group": "P-31c", "property": "effective masses", "method": {"name": "r²SCAN+U without spin–orbit coupling or phonons, as the bare bands' conductivity masses, averaged over each edge's carriers at 300 K", "program": "The DFT code and BoltzTraP2 26.3.1"}, "notes": ["A carrier's mass is the harmonic mean over directions.", "The distance to the next band is the least at one k-point, among the states within 0.1 eV of the edge.", "A density-of-states mass is that of one band with both spins which would hold as many carriers.", "Spin–orbit coupling on its heavy atoms can change the masses markedly.", "The moments are held in their order, which a real crystal may have lost at 300 K. Another order, even of nearly the same energy, can halve or double a heavy mass.", "Values are capped at 50 mₑ. A heavier mass is only rough, and the interpolation's noise can make it far too light.", "These masses can depend strongly on the U, and with the same U two codes differed by a quarter in one of our tests. Real carriers in such a crystal may hop as small polarons, which are left out.", "Coordinates of k are in the reciprocal axes of the conventional cell.", "The remaining notes are on the crystal's structure and ground state.", "r²SCAN leaves the 4f electron of trivalent Ce at the Fermi level, which can make an insulator a metal. A partly filled 4f shell has several states in r²SCAN, and a calculation can end in one that is up to 0.1 eV per atom above the lowest.", "In our tests on oxides, the gap in r²SCAN with a U missed measured ones by 0.5 eV on average, and was about as often too wide as too narrow.", "r²SCAN+U can choose the wrong magnetic order, or give one to a crystal that really has none."], "caution": "Some of these results are doubtful; see the notes after them.", "values": {"electron_mass_mₑ": "over 50", "electron_masses_by_direction_mₑ": {"in the ab plane": "over 50", "along c": "over 50"}, "electron_density_of_states_mass_mₑ": 25, "effective_density_of_conduction_states_at_300_K_per_cm3": 3.1e+21, "conduction_bottom_at": "Γ", "distance_to_the_next_conduction_band_of_its_spin_eV": 0.0, "distance_to_the_conduction_bottom_of_the_other_spin_eV": 0.28, "hole_mass_mₑ": 4.0, "hole_masses_by_direction_mₑ": {"in the ab plane": 4.3, "along c": 3.4}, "hole_density_of_states_mass_mₑ": 3.5, "effective_density_of_valence_states_at_300_K_per_cm3": 1.6e+20, "valence_top_at": "near k = (0.33, 0.33, 0.07)", "distance_to_the_next_valence_band_of_its_spin_eV": 0.02, "distance_to_the_valence_top_of_the_other_spin_eV": 2.14}, "structure": {"cell": {"a": 5.198, "c": 9.797}, "sites": [["Ce", "2b", 0, 0, 0], ["V", "2c", "1/3", "2/3", 0.25], ["Sb", "2d", "2/3", "1/3", 0.25], ["O", "12i", 0.0017, 0.3578, 0.6397]], "relaxed_in": "r²SCAN+U (U = 1 eV on V)", "starting_structure": "a calculated one from the Alexandria database"}, "ground_state": {"method": "r²SCAN+U", "program": "dft", "energy_above_hull_meV_per_atom": 64, "magnetic_order": "ferromagnetic"}, "notes_on_the_results": {"notes": ["Electrons, whose edge lies at Γ: 430 mₑ in the ab plane and 190 along c, with a harmonic mean of 300. Their density-of-states mass, that of one band with both spins which would hold as many carriers as all their valleys do, is 24.7 mₑ. At the edge's own wavevector, the next band of its spin lies 0.04 eV higher. Among the states within 0.1 eV of the edge, that vertical distance falls to zero. The other spin's edge lies about 0.28 eV higher.", "The gap of these bands, 0.20 eV, is well under HSE06's, 1.34, but HSE06 can overstate the gaps of such compounds, so either may be the nearer.", "The real crystal may be a metal, without these band edges.", "The conduction band may be cerium's 4f, which r²SCAN misplaces.", "The interpolation failed our checks on a uniform k-mesh of 320 points, so these masses are from one of 726, with any finer points near the band edges."], "on_the_method": {"known_error": "We have no test on magnets or on bands as narrow as its electrons' and holes', whose masses depend strongly on the functional and the U, and whose real carriers often hop as small polarons."}}, "run_times": {"this_property": ["r²SCAN+U single point with band energies, 11 runs (18 atoms, 192 k-points, spin-polarised): from 49 s (bands at 1 k-point) to 2.2 min (bands at 320 k-points) on 16 vCPUs (Intel Xeon), summing to 16 min.", "BoltzTraP2, band interpolation and Boltzmann transport, 2 runs (18 atoms, 21 bands): 11 s (118 irreducible k-points) and 16 s (550 irreducible k-points) on 4 vCPUs (AMD EPYC).", "Together these used 4.3 vCPU-hours."]}}